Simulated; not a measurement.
{"title": "Selective deposition: the packing of a layer of C₆H₆ [benzene] on bare Mo(110)", "series": [{"series": "Selective deposition: a layer of C₆H₆ [benzene] on each surface", "what_changes": "the surface"}, {"series": "Selective deposition: a layer of each inhibitor on bare Mo(110)", "what_changes": "the inhibitor"}], "layer": "a layer of C₆H₅ from C₆H₆, held by C–Mo bonds", "equation": "C₆H₆ → C₆H₅* + ½ H₂", "notation": "A star marks what is bound to the surface.", "method": {"slab": "The slab was cut from the bulk crystal, with 4 atomic layers. The lowest 2 are held at the bulk's places. Its pattern was then repeated in a wider cell. For this record DFT relaxed all but the 44 held atoms of the slab's 88 (Mo₈₈), in a periodic cell of 12.96 by 13.34 Å at 117° (1.54 nm²) that is 25 Å high.", "dft": "Plane-wave PAW DFT, with a cutoff of 510 eV (around which the plane waves fade out), a 2×2 mesh of k-points shifted from Γ by 0.5 and 0.5 of a step, Gaussian smearing of 0.2 eV and a dipole correction. Each gas is one molecule in a box, at the same cutoff. Structures were converged on r²SCAN+rVV10's own forces, nearly always to 0.04 eV/Å, and to 0.1 unless a doubt says otherwise, by our optimiser, in which a learned potential only chooses the next point. Each energy is then a single point with a search for lower electronic states, magnetic ones included. The values in optB88-vdW, rev-vdW-DF2 and RPBE are such single points on r²SCAN+rVV10's structures, and not those methods' own minima or saddles. RPBE has no dispersion term, so can put a state that dispersion binds, as it does a large adsorbed molecule, far too high.", "form": "Its form is the product of a first reaction on the clean face: scission of one of its C–H bonds. Our rule on r²SCAN+rVV10's rates picked it as the likeliest to last, of the forms that were calculated. The hydrogen that it leaves on the face is taken to go as H₂, with no barrier calculated. The fragment may well go on to lose more, which this layer leaves out.", "search": "Molecules were added one at a time, from 501 starts in all, which the potential PET-MAD (PET-MAD-S 1.6, learned from r²SCAN without spin), with D3(BJ) added, relaxed and ranked. The molecules could change their sites, and evenly spaced starts were tried too. The best were also annealed from 450 K with a second learned potential. At each listed coverage DFT took a few steps from the best few of each search, and relaxed the lowest. A lower packing may exist."}, "known_errors": ["This method's transition states missed our check against measurements: r²SCAN+rVV10 put 18 of 19, mostly of small molecules on silicon and metals, lower against the gas than experiments do, and was off by 0.38 eV on average (76% of their mean size, or 3.7 decades in a rate at 250 °C), and rev-vdW-DF2 by 0.30 eV (59%). A second check judged r²SCAN+rVV10's mean errors by pass marks that we fixed beforehand. Its measurements are mostly of small molecules, and its desorptions mostly of weakly bound ones, near 200 K. The 55 free-energy barriers to desorption from metals were 22% off, mostly too high, which passes, but is no better than guessing one value for all (rev-vdW-DF2 was 30% off, mostly too low, and misses). Without Au and Ag r²SCAN+rVV10's error is 32%, which would miss. The 31 on bare oxides and graphite were 18% off, which passes (rev-vdW-DF2 was 29% off, and misses). The 20 prefactors of desorption were 1.5 decades off, mostly too high, which only just passes, but is no better than guessing one value for all. The 16 free-energy barriers to a first reaction on metals were 26% off, mostly too low, which misses (rev-vdW-DF2 was 26% off, mostly too low, and misses). The 14 free-energy barriers to a layer's decomposition on metals were 51% off, mostly too high, which misses, and is no better than guessing one value for all (rev-vdW-DF2 was 50% off, and misses). The worst was four times too high, in a perfect layer that left its fragments no free site, and 3 more layers gave no value. The 10 chances that a precursor reacts at a collision were 4.2 decades off, too high in 8, which misses, and is no better than guessing one value for all (rev-vdW-DF2 was 4.0 decades off, too high in 8, and misses). About half of those references are our estimates from the dose that saturates a face, whereas the calculation is for its best site. The 12 chances that H₂ or CH₄ reacts at a collision with a metal were 1.6 decades off, too high in 12, which passes (rev-vdW-DF2 was 1.0 decades off, too high in 10, and passes). The 43 full layers' densities were 27% off, which misses. On metals the outcome was right for 42 of 43 molecules that react on heating, and 18 of 27 that leave whole, which misses. Another 5 of its slowest cases hadn't ended. No rate was checked for a precursor of Mo, Ru or Hf, on a native oxide, or for any precursor on a layer.", "Of 30 random early layers that were searched again, twice as hard and from another seed, 28 (nine on conductors) were compared in r²SCAN+rVV10, as the other two had since been given another form. The full layer's count changed in 10 (36%), by one molecule in seven and by two in three, so its density is rough. At the same coverage the mean energy of adding moved by 0.05 eV on average (4% of its mean size), either way. The first molecule's moved by over 0.1 eV in five, and by 0.69 eV (32%) at most.", "Every molecule takes one form, that of the first on the clean face, and counts only if it lies about as close to the face as that. Later reactions, such as further bonds to the face or cross-links, are left out, as are the barriers to adding each molecule. The cell holds a whole number of molecules, so the density comes in steps of 0.65 per nm². A real layer has disorder and gaps that so small a cell can't show.", "Energies are electronic ones, extrapolated to no smearing, with no zero-point, thermal or entropy terms and no spin–orbit coupling. They hold for this slab and coverage, and the slab's size wasn't varied for this case.", "These are calculated steps on ideal slabs, and no forecast of whether or where a film grows, even where the methods agree. A rule that we built on such steps called 22 of 50 published cases of selective deposition rightly (44%), where always saying “no selectivity” gets 25."], "coverages": {"about": "An energy of adding is the equation's, for each molecule that was added since the row before, and is negative where that is favourable. Heights are those of each molecule's top atom above the clean face's four highest heavy atoms. The hidden share and the widest opening (a circle's diameter) are of the molecules' van der Waals spheres, seen from straight above. The spacing is the mean distance to the nearest molecule's foot. Charges are Bader's, for each molecule's largest fragment. All but the energies are r²SCAN+rVV10's.", "in_order": [{"molecules": 0, "per_nm2": 0.0, "dipole_e_Å": 0.1, "work_function_eV": 4.76}, {"molecules": 1, "per_nm2": 0.7, "energy_of_adding_eV": {"r²SCAN+rVV10": -1.99, "rev-vdW-DF2": -1.82, "optB88-vdW": -1.65, "RPBE": -0.3}, "bonds_to_the_face": {"C–Mo": {"for_each_molecule": 8.0, "mean_Å": 2.37}}, "heights_Å": [2.8], "spacing_Å": 13.0, "hidden_share": 0.22, "widest_opening_Å": 8.6, "charge_e": -1.17, "dipole_e_Å": 0.45, "work_function_eV": 4.34}, {"molecules": 2, "per_nm2": 1.3, "bonds_to_the_face": {"C–Mo": {"for_each_molecule": 10.0, "mean_Å": 2.31}}, "heights_Å": [3.0, 3.0], "spacing_Å": 6.8, "hidden_share": 0.43, "widest_opening_Å": 7.1, "charge_e": -1.57, "dipole_e_Å": 0.85, "work_function_eV": 3.86}, {"molecules": 3, "per_nm2": 2.0, "bonds_to_the_face": {"C–Mo": {"for_each_molecule": 9.0, "mean_Å": 2.36}}, "heights_Å": [2.8, 2.8, 2.8], "spacing_Å": 6.4, "hidden_share": 0.65, "widest_opening_Å": 5.4, "charge_e": -1.37, "dipole_e_Å": 1.01, "work_function_eV": 3.66}, {"molecules": 4, "per_nm2": 2.6, "is": "the full layer", "bonds_to_the_face": {"C–Mo": {"for_each_molecule": 9.2, "mean_Å": 2.34}}, "heights_Å": [2.8, 2.8, 2.9, 3.0], "spacing_Å": 6.2, "hidden_share": 0.85, "widest_opening_Å": 1.6, "charge_e": -1.51, "dipole_e_Å": 1.19, "work_function_eV": 3.43}, {"molecules": 5, "per_nm2": 3.3, "is": "one more than the full layer", "bonds_to_the_face": {"C–Mo": {"for_each_molecule": 7.2, "mean_Å": 2.35}}, "heights_Å": [2.8, 3.0, 4.7, 5.0, 5.2], "spacing_Å": 4.7, "hidden_share": 0.88, "widest_opening_Å": 1.9, "charge_e": -1.19, "dipole_e_Å": 1.35, "work_function_eV": 3.26}]}, "full_layer": {"criterion": "By our own criterion the layer is full once further molecules would each gain over 2.0 eV less than the first, on average. That is, roughly and within bounds of our own, how much more weakly a molecule could bind and still be taken up and stay at 200 °C.", "molecules": 4, "per_nm2": 2.6, "count_by_each_method_among_the_listed_coverages": {"r²SCAN+rVV10": 4, "rev-vdW-DF2": 4, "optB88-vdW": 4, "RPBE": 4}}, "values": [{"quantity": "the energy of adding the first molecule", "eV": {"r²SCAN+rVV10": -1.99, "rev-vdW-DF2": -1.82, "optB88-vdW": -1.65, "RPBE": -0.3}, "agreement": "The slab's 3 methods with dispersion agree on the sign, and span 0.34 eV, or 17% of r²SCAN+rVV10's value. RPBE, without dispersion, has the same sign as r²SCAN+rVV10."}, {"quantity": "the mean energy of adding a molecule, up to the full layer", "eV": {"r²SCAN+rVV10": -1.84, "rev-vdW-DF2": -1.63, "optB88-vdW": -1.4, "RPBE": 0.04}, "agreement": "The slab's 3 methods with dispersion agree on the sign, and span 0.44 eV, or 24% of r²SCAN+rVV10's value. RPBE, without dispersion, has the opposite sign to r²SCAN+rVV10."}], "notes": ["On a 3×3 mesh of k-points, r²SCAN+rVV10 moves the first molecule's energy by -0.01 eV (0%).", "On a 3×3 mesh of k-points, r²SCAN+rVV10 moves the full layer's mean energy by +0.01 eV (0%)."], "structure": {"about": "The full layer as r²SCAN+rVV10 relaxed it, in Å, without the hydrogens on carbon. The vacuum lies along +z.", "cell_in_the_plane": [[12.96, 0.0], [-6.1, 11.86]], "molecules": ["C 2.86 0.41 14.99; C 2.17 1.61 14.68; C 0.75 1.52 14.30; C 0.01 0.38 14.83; C 0.69 -0.88 14.82; C 2.16 -0.82 14.69", "C -0.50 6.78 14.79; C -1.78 7.41 14.81; C -2.90 6.61 14.28; C -2.95 5.20 14.68; C -1.72 4.55 14.98; C -0.51 5.29 14.67", "C 6.39 6.30 15.01; C 5.68 7.49 14.71; C 4.27 7.38 14.28; C 3.53 6.23 14.82; C 4.23 4.99 14.81; C 5.71 5.06 14.69", "C 2.05 12.83 14.80; C 0.61 12.82 14.56; C 0.04 11.47 14.16; C 0.60 10.30 14.81; C 1.99 10.32 15.03; C 2.70 11.51 14.65"], "atoms_of_the_face_that_they_are_bonded_to": "Mo 6.19 6.44 12.77; Mo 4.19 11.37 12.63; Mo 3.82 8.61 12.60; Mo 3.40 5.88 12.68; Mo 8.02 1.74 12.74; Mo 1.63 10.64 12.75; Mo 0.78 5.39 12.62; Mo 5.71 3.77 12.58; Mo 5.42 1.02 12.65; Mo -1.15 10.27 12.60; Mo -1.47 7.59 12.66; Mo -1.86 4.81 12.75; Mo 2.71 0.54 12.75; Mo -3.80 9.69 12.58; Mo 8.78 7.05 12.65; Mo 0.35 2.71 12.59; Mo -0.04 -0.05 12.69"}, "run_times": ["search for a layer's packing with the learned potential PET-MAD and D3(BJ), 9 runs (99 to 187 atoms): 160 to 815 s each on 32 vCPUs (AMD EPYC, Intel Xeon).", "r²SCAN+rVV10 relaxation, with the learned potential PET-MAD choosing the steps, 7 runs (88 to 165 atoms): 90 to 894 s each on 16 vCPUs (AMD EPYC, Intel Xeon).", "r²SCAN+rVV10 single point, with a search for lower electronic states, 15 runs (88 to 165 atoms): 691 to 3,453 s each on 16 vCPUs (AMD EPYC, Intel Xeon).", "anneals by molecular dynamics, and relaxations with a learned potential, and not DFT, 7 runs (99 to 165 atoms): 76 to 153 s each on one shared H100.", "r²SCAN+rVV10 start of a relaxation, with the learned potential PET-MAD choosing the steps, 29 runs (99 to 165 atoms): 125 to 1,302 s each on 16 vCPUs (AMD EPYC, Intel Xeon).", "r²SCAN+rVV10 relaxation of a molecule in the DFT code, with the learned potential PET-MAD choosing the steps, 2 runs (2 to 12 atoms): 13 to 21 s each on 8 vCPUs (AMD EPYC).", "r²SCAN+rVV10 single point of a molecule in the DFT code, with a search for lower electronic states, 2 runs (2 to 12 atoms): 14 to 31 s each on 8 vCPUs (AMD EPYC).", "search for a layer's weakest molecule with the learned potential PET-MAD and D3(BJ) (132 atoms): 32 s on 16 vCPUs (Intel Xeon).", "rev-vdW-DF2 single point, with a search for lower electronic states, 7 runs (88 to 143 atoms): 440 to 1,805 s each on 16 vCPUs (AMD EPYC, Intel Xeon).", "optB88-vdW single point, with a search for lower electronic states, 7 runs (88 to 143 atoms): 396 to 1,820 s each on 16 vCPUs (AMD EPYC, Intel Xeon).", "RPBE single point, with a search for lower electronic states, 7 runs (88 to 143 atoms): 360 to 559 s each on 16 vCPUs (AMD EPYC).", "rev-vdW-DF2 single point of a molecule in the DFT code, with a search for lower electronic states, 2 runs (2 to 12 atoms): 14 to 31 s each on 8 vCPUs (AMD EPYC).", "optB88-vdW single point of a molecule in the DFT code, with a search for lower electronic states, 2 runs (2 to 12 atoms): 14 to 31 s each on 8 vCPUs (AMD EPYC).", "RPBE single point of a molecule in the DFT code, with a search for lower electronic states, 2 runs (2 to 12 atoms): 7 to 17 s each on 8 vCPUs (AMD EPYC).", "r²SCAN+rVV10 single point, with a search for lower electronic states, 2 runs (99 to 132 atoms): 706 to 1,637 s each on 32 vCPUs (AMD EPYC)."]}